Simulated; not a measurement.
{"formula": "InAl3P4", "space_group": "P-43m", "property": "a calculation that gave no result", "of": {"calculation": "a search for hops corrected by DFT", "settings": {"ion": "Al", "by": "vacancy", "directions": 1}}, "method": {"name": "a search for hops corrected by DFT, for the crystal as relaxed in r²SCAN", "program": "UPET 0.3.1, and the DFT code"}, "notes": ["The remaining notes are on the crystal's structure and ground state.", "The gap in r²SCAN is typically 20 to 30% too narrow, by our tests."], "structure": {"cell": {"a": 5.58}, "sites": [["In", "1a", 0, 0, 0], ["Al", "3c", 0, 0.5, 0.5], ["P", "4e", 0.261, 0.261, 0.261]], "relaxed_in": "r²SCAN", "starting_structure": "an ordered model of a disordered alloy, made by putting other elements into a structure from the Materials Project or the Crystallography Open Database and relaxing it with the learned potential PET-OMat"}, "ground_state": {"method": "r²SCAN", "program": "dft", "energy_above_hull_meV_per_atom": 12, "magnetic_order": "none"}, "notes_on_the_results": {"notes": ["No barrier is given for Al by vacancies, since DFT didn't settle the saddle in 10 steps from the learned potential's structure. The search ran in the learned potential PET-MAD, in a supercell of 64 atoms that repeats every 11.2 Å, with the crystal's lattice held. The vacancy is made by removing Al³⁺, against a uniform background charge. A real vacancy may take a lower charge than that. Energies are counted from the vacancy's lowest form, and the potential's values, in the same supercell, are in brackets. Those come from structures that the potential relaxed and DFT didn't. The hop calculated in r²SCAN is one of 3.95 Å along ⟨110⟩, with its saddle at 2.31 eV (1.56). DFT's steps broke off before they had settled the saddle at 2.31 eV, so that energy is only the last step's, and is no result. The potential's own energies, on structures that it relaxed and DFT didn't, give 1.56 eV in this supercell. Taken as they stand, DFT's give a path in all three directions at 2.31 eV. That figure comes from a run that broke down, so it is no result. In the supercell the potential has 1.56 eV for the saddle that limits its own easiest path, and on the same structures, with no atom moved, a second potential, PET-OMat, has 1.19 eV."]}, "run_times": {"this_calculation": ["The learned potential PET-MAD, relaxations and nudged elastic bands for a vacancy's hops (63 atoms, at least 2 paths, minima and saddles relaxed again with 255 atoms): 2.5 min on 16 vCPUs (Intel Xeon).", "The learned potential PET-MAD, finite-difference Hessian to precondition DFT's steps, 2 runs (63 atoms): 35 to 41 s each on 4 vCPUs (Intel Xeon).", "r²SCAN single point, 14 runs (63 atoms, 1 k-point, charged cell): 17 to 21 s each on 4 vCPUs (AMD EPYC), summing to 4.4 min.", "Together these used 63 vCPU-minutes."]}}